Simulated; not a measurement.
{"step": "Mo(N(CH3)2)2(NH3)* → Mo(N(CH3)2)(NH3)* + N(CH3)2*", "face": "β-Mo₂N(001)", "about": "Part of a network of reactions for the thermal atomic layer deposition of Mo2N on itself. The slab was cut from the crystal at rev-vdW-DF2's lattice (a = 4.244, c = 7.987 Å), and is 10.3 Å thick, with its lowest 67% of atoms held and Mo and N outermost. In rev-vdW-DF2 it had the lowest surface energy of 12 endings with the film's own formula, of 8 low-index faces that aren't polar, each in its smallest cell. In rev-vdW-DF2's tests of this slab with Cl, CO and an adatom, a finer k-mesh than the energies' moved an energy of adsorption by up to 0.03 eV (1.3%), a wider cell (where the site was the same) by 0.01 eV (0.4%), and more held layers by 0.01 eV (0.6%), where the percentages are of those energies' mean size. In rev-vdW-DF2 3.5% of the bulk crystal's phonon modes are imaginary, down to 125i cm⁻¹, so it may distort, though this slab didn't. By that functional's static energies this ending would take up more N wherever the film is stable, so a lone fragment here binds to a face that would probably be partly covered. Vibrations are taken on a rigid slab, so by the reduced mass the stretch of a bond to one of its N, other than H's, can be a quarter or more too low. The film is taken to be this form of the crystal, though it may grow in another, or be amorphous.", "method": "Plane-wave PAW DFT in our DFT code. rev-vdW-DF2 made the structures and vibrations, from starts that learned potentials proposed, and r²SCAN+rVV10, optB88-vdW and RPBE are single points on those structures. optB88-vdW is close kin to rev-vdW-DF2, so their agreement shows little, and RPBE has no dispersion, so it binds large fragments too weakly. A star marks what is adsorbed. Each fragment is alone in its cell on a clean face, where a film that grows is crowded and rough. Energies are electronic, with no zero-point energy unless they say so. The slab is Mo72N36, with its lowest 72 atoms held, in a cell of 1.08 nm² by 27.5 Å, with a dipole correction. Its k-mesh is 2×2 shifted for structures and 3×3 shifted for energies, which are extrapolated from a Gaussian smearing of 0.2 eV. Each energy had a search for lower electronic states. rev-vdW-DF2's also tested for a magnet, and the other methods have spin only where it found one. Wavenumbers are with the slab held still, so by the reduced mass the stretch of a bond to one of its atoms is too low, by up to about half where that atom is much the lighter. Reactants and products are each at their lowest found, and apart, from runs that aren't among those timed here. Atoms count as bonded within 1.22 times the sum of their covalent radii plus 0.1 Å, and hollows of different stacking aren't told apart.", "search": "The learned potential PET-MAD began 18 scans and 40 guesses with the bonds half made, and refined the lowest, which it also tried at 24 other places. Another learned potential climbed from 32 copies of the lowest tops. DFT tried 2 of the lowest paths, and a lower one may exist. Moves between sites and conformers are taken to be faster than the step. One calculator jumped between all these structures, which is the likely cause of any warning on its trajectory's energy.", "known_errors": ["Against 15 barriers of small molecules on Ru, Rh, Ir and NiAl, derived from measurements (three are those of functionals that match molecular beams, one of them RPBE), the mean absolute error was 0.41 eV (46% of the mean size) in rev-vdW-DF2, 0.50 (55%) in r²SCAN+rVV10, 0.35 (39%) in optB88-vdW and 0.16 (18%) in RPBE. On average rev-vdW-DF2 put the 7 from the gas 0.56 eV (77%) too low, the 5 splittings on the surface 0.29 eV (31%) too low and the 3 recombinations 0.28 eV (22%) too high. In rev-vdW-DF2, 29 differences between them of over 0.2 eV (0.87 on average) were 58% off, and 86% had the right sign. So rev-vdW-DF2 missed our pass mark (0.2 eV and 25%, with differences under 50% off and 85% right in sign). RPBE met it. Trends between faces are barely tested. No measured case had a halogen, a precursor or a large ligand, or was on Mo or a silicide.", "In all 26 whole reactions that were checked against tabulated enthalpies (of metal halides, carbonyls and RuO₄), all four methods put the way from the gaseous precursor to the film too far uphill, by a mean 1.6 to 1.9 eV a molecule (47% to 57% of the mean size). Their spread doesn't show this error, and how it's shared among the steps is unknown.", "A random 162 steps were searched again on PET-MAD alone, about three times as hard and from another seed. In rev-vdW-DF2 its top was over 0.1 eV lower (about 14% of a typical barrier) in 24, and that much higher in 11. Only 10 of the lower ones were converged saddles that lead to the products, and those were at most 0.5 eV lower.", "As a test of the program alone, VASP made r²SCAN+rVV10 single points on the same structures for 1099 steps of smaller fragments without spin. Its barriers differed from our DFT code's by a mean 0.004 eV (0.6% of their mean size), and by at most 0.03."], "outcome": "The top is a saddle that was converged on DFT's forces, with a negative curvature along its mode. DFT relaxations from its two sides gave the structures before and after it. Those could stop at 0.05 eV/Å, so either may be a shelf and no true minimum.", "top_above_the_reactants_eV": {"rev-vdW-DF2": 1.1, "r²SCAN+rVV10": 1.11, "optB88-vdW": 1.13, "RPBE": 1.15, "range": "0.05 eV, 4% of their mean size (0.03 eV without RPBE)"}, "reaction_energy_eV": {"rev-vdW-DF2": 0.75, "r²SCAN+rVV10": 0.86, "optB88-vdW": 0.77, "RPBE": 0.65, "range": "0.21 eV, 28% of their mean size (0.11 eV without RPBE)", "signs": "agree"}, "rates": {"about": "By transition-state theory, at kT/h over the highest in free energy of the top and the two sides, with no tunnelling, diffusion or count of equivalent paths. Where two fragments meet, a constant is per site, and is to be multiplied by both coverages. The adsorbate's atoms vibrate harmonically on a rigid slab, with imaginary modes and those under 50 cm⁻¹ raised to that, which understates the entropy of what is loosely bound.", "°C": [200, 300, 400], "forward": {"rev-vdW-DF2_zero_point_change_to_the_top_eV": -0.06, "rev-vdW-DF2_prefactor_over_the_top_at_300_°C_per_s": "1.7e+13", "log10_rate_constant_per_s": {"rev-vdW-DF2": [2.1, 4.1, 5.5], "r²SCAN+rVV10": [1.9, 4.0, 5.4], "optB88-vdW": [1.8, 3.8, 5.3], "RPBE": [1.6, 3.7, 5.1], "range": [0.5, 0.4, 0.4], "range_without_RPBE": [0.3, 0.3, 0.2]}}, "backward": {"rev-vdW-DF2_zero_point_change_to_the_top_eV": -0.03, "rev-vdW-DF2_prefactor_over_the_top_at_300_°C_per_s": "6.1e+12", "log10_rate_constant_per_s": {"rev-vdW-DF2": [9.4, 10.0, 10.5], "r²SCAN+rVV10": [10.4, 10.9, 11.2], "optB88-vdW": [9.3, 9.9, 10.4], "RPBE": [7.8, 8.7, 9.3], "range": [2.6, 2.2, 1.9], "range_without_RPBE": [1.1, 1.0, 0.8]}}}, "in_rev-vdW-DF2": {"apart": {"Mo(N(CH3)2)2(NH3)*": "Mo to 4 Mo; N to 1 Mo (×2)", "Mo(N(CH3)2)(NH3)*": "Mo to 4 Mo; N to 1 Mo", "N(CH3)2*": "N to 2 Mo"}, "along_the_path": {"before": {"eV_against_the_top_on_the_structures_mesh": -1.12, "parting_Mo1–N15_Å": 2.17, "bonded": "Mo to 4 Mo; N to 1 Mo (×2)"}, "top": {"eV_against_the_top_on_the_structures_mesh": 0.0, "parting_Mo1–N15_Å": 3.09, "bonded": "Mo to 5 Mo and 1 N; N to 1 Mo (×2)"}, "after": {"eV_against_the_top_on_the_structures_mesh": -0.41, "parting_Mo1–N15_Å": 3.72, "bonded": "Mo to 5 Mo and 1 N; N to 1 Mo; N to 2 Mo"}}, "at_the_top": {"bonds_to_the_slab_Å": {"Mo1–Mo(s)": [2.28, 2.58, 2.7, 3.06, 3.25], "Mo1–N(s)": [2.6], "N6–Mo(s)": [2.19], "N15–Mo(s)": [2.11]}, "own_bonds_Å": {"Mo1–N6": 2.16, "C2–N6": 1.47, "N6–C7": 1.47, "C11–N15": 1.46, "N15–C16": 1.44, "Mo1–N20": 2.27}, "bader_charge_e": -0.33, "bader_charges_e": {"Mo1": 0.67, "C2": 0.32, "N6": -1.09, "C7": 0.3, "C11": 0.33, "N15": -1.08, "C16": 0.34, "N20": -1.05}, "work_function_eV": {"clean": 4.15, "with_it": 2.84}, "d_band_centre_of_the_bonded_atoms_when_clean_eV": -0.33, "largest_move_of_a_slab_atom_Å": 0.34, "wavenumbers_cm-1": "141i 62 77 93 94 105 119 123 146 166 175 193 225 237 258 264 277 283 296 311 339 359 442 498 509 552 580 908 915 1012 1024 1048 1065 1088 1109 1120 1134 1166 1183 1191 1345 1370 1379 1394 1396 1407 1416 1419 1426 1434 1440 1442 1572 1590 2671 2787 2800 2822 2843 2857 2876 2890 2902 2959 3004 3014 3313 3410 3436", "structure_Å": "Mo1 0.00 0.00 1.15; C2 0.09 -2.63 2.81; H3 -0.15 -2.16 3.79; H4 0.60 -3.59 3.02; H5 -0.86 -2.85 2.29; N6 0.94 -1.75 2.01; C7 2.18 -1.52 2.76; H8 2.81 -0.77 2.26; H9 1.96 -1.16 3.79; H10 2.76 -2.46 2.86; C11 -3.24 0.38 2.78; H12 -4.24 0.68 3.16; H13 -3.32 -0.63 2.35; H14 -2.57 0.33 3.67; N15 -2.73 1.32 1.79; C16 -2.62 2.64 2.35; H17 -3.57 3.21 2.31; H18 -1.84 3.27 1.84; H19 -2.30 2.61 3.42; N20 0.39 1.11 3.08; H21 0.15 2.10 2.92; H22 -0.12 0.79 3.91; H23 1.39 1.09 3.30; Mo(s) -0.24 -0.63 -2.03; Mo(s) -1.72 -2.08 -0.29; Mo(s) 1.46 0.92 -0.34; N(s) -0.25 2.31 -0.03; Mo(s) -2.03 0.90 -0.16; Mo(s) 1.15 -2.07 -0.15"}}, "run_times": ["a search for a fragment's poses with the learned potential PET-MAD (131 atoms): 1,459 s on 16 vCPUs (AMD EPYC).", "a search for a step's saddles with the learned potential PET-MAD (131 atoms): 2,695 s on 16 vCPUs (AMD EPYC).", "rev-vdW-DF2 search for a saddle and its ends in our DFT code, with the learned potential PET-MAD choosing the steps (131 atoms): 912 s on 16 vCPUs (AMD EPYC).", "rev-vdW-DF2 relaxation of a slab in our DFT code (108 atoms): 56 s on 16 vCPUs (AMD EPYC).", "rev-vdW-DF2 single point on a slab in our DFT code, with a search for lower electronic states, 3 runs (108 to 131 atoms): 31 to 1,487 s each on 16 vCPUs (AMD EPYC, Intel Xeon).", "r²SCAN+rVV10 single point on a slab in our DFT code, with a search for lower electronic states, 2 runs (108 to 131 atoms): 227 to 271 s each on 16 vCPUs (AMD EPYC).", "optB88-vdW single point on a slab in our DFT code, with a search for lower electronic states, 2 runs (108 to 131 atoms): 95 to 99 s each on 16 vCPUs (AMD EPYC, Intel Xeon).", "RPBE single point on a slab in our DFT code, with a search for lower electronic states, 2 runs (108 to 131 atoms): 86 to 122 s each on 16 vCPUs (Intel Xeon).", "searches for saddles and their ends with a learned potential, and not DFT (131 atoms): 23 s on one shared H100.", "rev-vdW-DF2 force constants of an adsorbate by finite differences in our DFT code, 4 runs (131 atoms): 866 to 1,591 s each on 16 vCPUs (AMD EPYC, Intel Xeon)."]}